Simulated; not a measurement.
{"material": "amorphous La₀.₈Si₀.₂O₀.₉₇N₀.₄₂ on Si", "family": "amorphous insulators on silicon, germanium and other cubic channels", "design": {"channel": "Si", "host": "La", "guest": "Si", "share": 0.2, "nitrogen": 0.3}, "what": "one periodic stack of amorphous La₀.₈Si₀.₂O₀.₉₇N₀.₄₂ and Si(001), with two interfaces", "formula": "La37N23O55Si97", "method": "A stack is periodic, with two abrupt interfaces on Si(001), and has no native oxide, interlayer, hydrogen or fixed charge. The insulator has just enough extra anions to take the electrons of the faces' cut bonds. The insulator was melted and quenched between the faces by the learned potential PET-MAD, with every mass set to 25 u, under restraints that keep the channel whole, its back bonds free of anions, the anions apart and the film unpolarised. Then r²SCAN relaxed it for up to about eight steps at one k-point, with the channel's inner planes held, and lined up the two sides by the potentials at their atoms. The insulator's edges are medians over 6 cells of the glass alone, which PET-MAD quenched and r²SCAN relaxed. They are from PBE0 with 1/ε∞ of exact exchange, in one snapshot of PET-MAD's zero-point and 300 K vibrations. The channel's edges are HSE06's at r²SCAN's lattice, with the valence edge raised as spin–orbit coupling raises r²SCAN's. The code is our DFT code, but for the channel's lattice and spin–orbit shift and the glass's ε∞, which are VASP's.", "check_against_measurements": {"summary": "This method failed its check, against internal photoemission from one group on 12 channels and photoemission from seven groups on silicon. Between channels, a change in the insulator's conduction edge over the channel's valence edge was 0.68 eV off (root mean square), where 0.5 was allowed and predicting no change gives 0.70. A change of insulator was 0.69 eV off for electrons, against 0.64, and 0.87 for holes, against 0.92. Without silica, both were about twice as far off as predicting no change. Against internal photoemission, the conduction edges of insulators other than silica lay 0.5 eV too low on silicon, on average, and 0.5 eV too high on germanium. Barriers for holes were 0.7 eV too high on average, and Al₂O₃'s and HfO₂'s on silicon 0.9 to 2.3 eV too high. Nine of the alloy channels weren't compared, SiGe among them. The channel's gap, which the barrier for electrons subtracts, is unchecked, as are the density, the permittivity and the bonds.", "properties": {}}, "caveats": ["The potential feels no long-range field, and it sets where the ions near the interface end up, and so the interface's dipole. Melting eight pairs again in r²SCAN moved their mean barriers by up to 0.7 eV, and the standard errors leave that out.", "A stack has a gap if r²SCAN gives it over 0.3 eV at its one k-point. The others are averaged in, and the mean is unsound if they are the majority.", "By our own rule, a cell is partly crystallised if its cations' strongest Bragg peak is over half a perfect crystal's. Glassy ones have 0.15 to 0.4 of it, and some lie between.", "The hybrid's gaps of these glasses can miss those of real films by about 2 eV either way. Silica's is 9.9 eV against a measured 8.9 (Afanas'ev and Stesmans, 2000)."], "against_photoemission": "This very pair wasn't compared. In the check's AlLaO₃ on Si, the insulator's conduction edge over the channel's valence edge is within 0.1 eV of one group's measured value, and the barrier for holes is 0.36 eV above what follows from that group's gap of the insulator. In the check's LaLuO₃ on Si, the insulator's conduction edge over the channel's valence edge is 0.12 eV below one group's measured value, and the barrier for holes is 0.21 eV above what follows from that group's gap of the insulator. In the check's LaScO₃ on Si, the insulator's conduction edge over the channel's valence edge is 0.18 eV below one group's measured value, and the barrier for holes is within 0.1 eV of what follows from that group's gap of the insulator. Nitrogen moves the valence edge, and this design may miss by another amount.", "this_stack": {"electron_barrier_ev": 0.609, "hole_barrier_ev": 1.994, "r2scan_gap_at_one_k_point_ev": 0.987}, "mean_of_all_stacks": {"electron_barrier_ev": null, "hole_barrier_ev": null, "percent_with_a_gap": 30.0}, "partly_crystallised": false, "strongest_bragg_peak_of_the_cations": 0.473, "mean_atom_of_the_channel_faces": {"bonds_to_insulator_anions": 2.0, "bonds_to_insulator_cations": 0.0, "bonds_along_the_face": 0.0, "share_with_under_four_bonds": 0.0}, "largest_force_left_ev_angstrom": 0.327, "quench_ps": 13.8, "structure_from_learned_potential": {"lattice_angstrom": [[10.88, 0.0, 0.0], [0.0, 10.88, 0.0], [0.0, 0.0, 32.8]], "sites_fractional": [["Si", 0.0303, 0.0266, 0.4179], ["Si", 0.2372, 0.2282, 0.4109], ["Si", 0.9759, 0.4854, 0.4155], ["Si", 0.27, 0.7621, 0.4177], ["Si", 0.4837, 0.9794, 0.4165], ["Si", 0.775, 0.2787, 0.4121], ["Si", 0.5271, 0.5333, 0.4241], ["Si", 0.7391, 0.7269, 0.4121], ["Si", 0.1253, 0.3782, 0.3743], ["Si", 0.3812, 0.1213, 0.3726], ["Si", 0.1237, 0.8718, 0.3763], ["Si", 0.3796, 0.6213, 0.3763], ["Si", 0.6192, 0.3827, 0.3773], ["Si", 0.8805, 0.126, 0.3742], ["Si", 0.6283, 0.8749, 0.3735], ["Si", 0.876, 0.6212, 0.3707], ["Si", 0.002, 0.252, 0.3318], ["Si", 0.2494, 0.9971, 0.3327], ["Si", 0.002, 0.7512, 0.3322], ["Si", 0.2521, 0.5022, 0.3329], ["Si", 0.503, 0.2526, 0.3331], ["Si", 0.7519, 0.0018, 0.3325], ["Si", 0.5002, 0.7492, 0.3326], ["Si", 0.7455, 0.4973, 0.3317], ["Si", 0.125, 0.125, 0.2902], ["Si", 0.375, 0.375, 0.2902], ["Si", 0.125, 0.625, 0.2902], ["Si", 0.375, 0.875, 0.2902], ["Si", 0.625, 0.125, 0.2902], ["Si", 0.875, 0.375, 0.2902], ["Si", 0.625, 0.625, 0.2902], ["Si", 0.875, 0.875, 0.2902], ["Si", 0.0, 0.0, 0.2488], ["Si", 0.25, 0.25, 0.2488], ["Si", 0.0, 0.5, 0.2488], ["Si", 0.25, 0.75, 0.2488], ["Si", 0.5, 0.0, 0.2488], ["Si", 0.75, 0.25, 0.2488], ["Si", 0.5, 0.5, 0.2488], ["Si", 0.75, 0.75, 0.2488], ["Si", 0.125, 0.375, 0.2073], ["Si", 0.375, 0.125, 0.2073], ["Si", 0.125, 0.875, 0.2073], ["Si", 0.375, 0.625, 0.2073], ["Si", 0.625, 0.375, 0.2073], ["Si", 0.875, 0.125, 0.2073], ["Si", 0.625, 0.875, 0.2073], ["Si", 0.875, 0.625, 0.2073], ["Si", 0.0, 0.25, 0.1658], ["Si", 0.25, 0.0, 0.1658], ["Si", 0.0, 0.75, 0.1658], ["Si", 0.25, 0.5, 0.1658], ["Si", 0.5, 0.25, 0.1658], ["Si", 0.75, 0.0, 0.1658], ["Si", 0.5, 0.75, 0.1658], ["Si", 0.75, 0.5, 0.1658], ["Si", 0.125, 0.125, 0.1244], ["Si", 0.375, 0.375, 0.1244], ["Si", 0.125, 0.625, 0.1244], ["Si", 0.375, 0.875, 0.1244], ["Si", 0.625, 0.125, 0.1244], ["Si", 0.875, 0.375, 0.1244], ["Si", 0.625, 0.625, 0.1244], ["Si", 0.875, 0.875, 0.1244], ["Si", 0.9972, 0.0033, 0.0835], ["Si", 0.2523, 0.2452, 0.0828], ["Si", 0.9973, 0.502, 0.081], ["Si", 0.2466, 0.7524, 0.0823], ["Si", 0.499, 0.9997, 0.0819], ["Si", 0.7522, 0.2483, 0.083], ["Si", 0.496, 0.5043, 0.0841], ["Si", 0.7541, 0.7449, 0.0826], ["Si", 0.1181, 0.3638, 0.0431], ["Si", 0.3751, 0.1209, 0.0383], ["Si", 0.1185, 0.8784, 0.0421], ["Si", 0.3705, 0.6269, 0.0409], ["Si", 0.6249, 0.379, 0.0453], ["Si", 0.8732, 0.1233, 0.0403], ["Si", 0.6251, 0.8691, 0.0434], ["Si", 0.8797, 0.6299, 0.0363], ["Si", 0.0194, 0.2231, 0.9975], ["Si", 0.2214, 0.0139, 0.9985], ["Si", 0.9782, 0.7934, 0.9943], ["Si", 0.2592, 0.4726, 0.0052], ["Si", 0.4845, 0.2791, 0.0035], ["Si", 0.7595, 0.9786, 0.0017], ["Si", 0.5212, 0.7301, 0.0003], ["Si", 0.7254, 0.5146, 0.0012], ["O", 0.7603, 0.8813, 0.624], ["O", 0.1059, 0.4038, 0.8393], ["O", 0.4112, 0.6245, 0.6168], ["La", 0.1552, 0.9133, 0.7442], ["O", 0.9493, 0.1218, 0.6556], ["La", 0.0501, 0.7185, 0.837], ["O", 0.3729, 0.3791, 0.9908], ["O", 0.5418, 0.7297, 0.5311], ["O", 0.1969, 0.5192, 0.9629], ["O", 0.2432, 0.6615, 0.8754], ["La", 0.1686, 0.1784, 0.5029], ["N", 0.2586, 0.0126, 0.534], ["N", 0.8591, 0.8841, 0.977], ["O", 0.7313, 0.6807, 0.8078], ["O", 0.6335, 0.1, 0.6618], ["La", 0.6539, 0.6733, 0.6511], ["O", 0.5972, 0.4439, 0.6277], ["O", 0.0273, 0.5507, 0.4572], ["O", 0.2928, 0.2923, 0.4524], ["N", 0.4155, 0.0694, 0.8777], ["O", 0.9013, 0.729, 0.536], ["O", 0.0541, 0.6156, 0.7131], ["N", 0.1235, 0.1212, 0.9794], ["La", 0.7493, 0.2273, 0.9326], ["O", 0.5362, 0.2611, 0.9568], ["O", 0.2928, 0.5851, 0.7081], ["O", 0.7281, 0.2154, 0.4542], ["Si", 0.1803, 0.5846, 0.743], ["La", 0.2479, 0.4906, 0.4694], ["La", 0.2639, 0.7566, 0.6437], ["La", 0.834, 0.6893, 0.9239], ["La", 0.0259, 0.7717, 0.4809], ["N", 0.5317, 0.9991, 0.4648], ["La", 0.4732, 0.7397, 0.739], ["O", 0.1368, 0.1794, 0.8905], ["La", 0.5713, 0.1865, 0.8363], ["O", 0.3359, 0.3895, 0.8963], ["O", 0.4737, 0.2916, 0.6955], ["La", 0.4623, 0.5437, 0.5506], ["Si", 0.7988, 0.2428, 0.7711], ["O", 0.9778, 0.9772, 0.4624], ["Si", 0.6035, 0.6907, 0.8361], ["O", 0.304, 0.2584, 0.6184], ["O", 0.5414, 0.5597, 0.7028], ["Si", 0.0738, 0.035, 0.6539], ["La", 0.7816, 0.9231, 0.8245], ["La", 0.7824, 0.9719, 0.6896], ["La", 0.5595, 0.9495, 0.9136], ["La", 0.0846, 0.4045, 0.91], ["O", 0.0927, 0.6159, 0.6332], ["La", 0.3517, 0.8389, 0.8368], ["N", 0.7698, 0.274, 0.5997], ["O", 0.3206, 0.9676, 0.786], ["O", 0.6208, 0.6208, 0.9866], ["La", 0.307, 0.4958, 0.8321], ["O", 0.8263, 0.1957, 0.7236], ["N", 0.6436, 0.6283, 0.4361], ["La", 0.2515, 0.7228, 0.9429], ["N", 0.1344, 0.1309, 0.4317], ["N", 0.669, 0.4641, 0.5472], ["O", 0.6731, 0.0506, 0.9687], ["La", 0.845, 0.6763, 0.7436], ["O", 0.8982, 0.8363, 0.8763], ["O", 0.3321, 0.9563, 0.6133], ["La", 0.0539, 0.2436, 0.7229], ["N", 0.6751, 0.7967, 0.7121], ["O", 0.3918, 0.2932, 0.8077], ["N", 0.1564, 0.4354, 0.7605], ["La", 0.7772, 0.4666, 0.8354], ["La", 0.7449, 0.0031, 0.4649], ["La", 0.3192, 0.1853, 0.927], ["O", 0.2664, 0.95, 0.9549], ["O", 0.7127, 0.0691, 0.8821], ["La", 0.8045, 0.295, 0.5157], ["O", 0.6502, 0.6124, 0.8783], ["Si", 0.3705, 0.2841, 0.5748], ["O", 0.9352, 0.5468, 0.8859], ["O", 0.8751, 0.3809, 0.4324], ["N", 0.6539, 0.3398, 0.8794], ["La", 0.0429, 0.9793, 0.9146], ["O", 0.155, 0.8274, 0.5817], ["N", 0.2083, 0.6936, 0.7795], ["O", 0.9579, 0.5537, 0.7971], ["O", 0.8143, 0.7847, 0.4524], ["O", 0.4731, 0.7758, 0.9559], ["N", 0.1786, 0.0878, 0.6868], ["Si", 0.0361, 0.4233, 0.7949], ["O", 0.4603, 0.5072, 0.4687], ["La", 0.669, 0.0714, 0.59], ["N", 0.2988, 0.3717, 0.5407], ["La", 0.4891, 0.4109, 0.757], ["O", 0.1535, 0.913, 0.8601], ["La", 0.386, 0.0836, 0.6701], ["O", 0.0351, 0.892, 0.6636], ["N", 0.9305, 0.3121, 0.7876], ["La", 0.3974, 0.8695, 0.4996], ["Si", 0.2172, 0.9658, 0.5801], ["O", 0.9572, 0.2872, 0.9566], ["N", 0.2402, 0.7193, 0.4671], ["O", 0.9442, 0.833, 0.7771], ["O", 0.747, 0.4563, 0.9561], ["La", 0.9987, 0.2767, 0.6066], ["La", 0.9467, 0.7702, 0.6043], ["O", 0.3529, 0.8691, 0.6976], ["La", 0.382, 0.4506, 0.6587], ["N", 0.5814, 0.8405, 0.8491], ["La", 0.2271, 0.1408, 0.8244], ["N", 0.6779, 0.3447, 0.773], ["O", 0.1084, 0.0537, 0.6038], ["Si", 0.0014, 0.5577, 0.668], ["O", 0.0994, 0.0972, 0.7716], ["N", 0.0437, 0.7562, 0.9487], ["O", 0.7637, 0.0879, 0.529], ["N", 0.5229, 0.261, 0.5774], ["N", 0.8574, 0.6164, 0.6625], ["O", 0.3733, 0.8733, 0.4234], ["La", 0.6891, 0.3001, 0.678], ["O", 0.7542, 0.1177, 0.7952], ["La", 0.7212, 0.647, 0.506], ["La", 0.5337, 0.4649, 0.9183], ["Si", 0.645, 0.3641, 0.5872], ["O", 0.001, 0.2721, 0.5375], ["O", 0.0132, 0.4065, 0.6671], ["N", 0.4834, 0.6232, 0.8109]]}, "structure_after_r2scan": {"lattice_angstrom": [[10.88, 0.0, 0.0], [0.0, 10.88, 0.0], [0.0, 0.0, 32.8]], "sites_fractional": [["Si", 0.0285, 0.0282, 0.4163], ["Si", 0.236, 0.2304, 0.4091], ["Si", 0.9753, 0.4869, 0.4128], ["Si", 0.2706, 0.7636, 0.416], ["Si", 0.4822, 0.9802, 0.4137], ["Si", 0.7757, 0.2779, 0.4129], ["Si", 0.5258, 0.5329, 0.4229], ["Si", 0.7373, 0.7253, 0.4113], ["Si", 0.1251, 0.3795, 0.3727], ["Si", 0.3805, 0.1239, 0.3715], ["Si", 0.1219, 0.8721, 0.3756], ["Si", 0.38, 0.6225, 0.3755], ["Si", 0.619, 0.3812, 0.378], ["Si", 0.8791, 0.1271, 0.3737], ["Si", 0.6281, 0.8749, 0.3726], ["Si", 0.8732, 0.6224, 0.3692], ["Si", 0.0014, 0.2519, 0.3312], ["Si", 0.2493, 0.9974, 0.3322], ["Si", 0.0015, 0.7509, 0.3314], ["Si", 0.2527, 0.5028, 0.3321], ["Si", 0.504, 0.2534, 0.3325], ["Si", 0.7522, 0.0018, 0.3319], ["Si", 0.5003, 0.7495, 0.3319], ["Si", 0.7438, 0.4954, 0.3314], ["Si", 0.125, 0.125, 0.2902], ["Si", 0.375, 0.375, 0.2902], ["Si", 0.125, 0.625, 0.2902], ["Si", 0.375, 0.875, 0.2902], ["Si", 0.625, 0.125, 0.2902], ["Si", 0.875, 0.375, 0.2902], ["Si", 0.625, 0.625, 0.2902], ["Si", 0.875, 0.875, 0.2902], ["Si", 0.0, 0.0, 0.2488], ["Si", 0.25, 0.25, 0.2488], ["Si", 0.0, 0.5, 0.2488], ["Si", 0.25, 0.75, 0.2488], ["Si", 0.5, 0.0, 0.2488], ["Si", 0.75, 0.25, 0.2488], ["Si", 0.5, 0.5, 0.2488], ["Si", 0.75, 0.75, 0.2488], ["Si", 0.125, 0.375, 0.2073], ["Si", 0.375, 0.125, 0.2073], ["Si", 0.125, 0.875, 0.2073], ["Si", 0.375, 0.625, 0.2073], ["Si", 0.625, 0.375, 0.2073], ["Si", 0.875, 0.125, 0.2073], ["Si", 0.625, 0.875, 0.2073], ["Si", 0.875, 0.625, 0.2073], ["Si", 0.0, 0.25, 0.1658], ["Si", 0.25, 0.0, 0.1658], ["Si", 0.0, 0.75, 0.1658], ["Si", 0.25, 0.5, 0.1658], ["Si", 0.5, 0.25, 0.1658], ["Si", 0.75, 0.0, 0.1658], ["Si", 0.5, 0.75, 0.1658], ["Si", 0.75, 0.5, 0.1658], ["Si", 0.125, 0.125, 0.1244], ["Si", 0.375, 0.375, 0.1244], ["Si", 0.125, 0.625, 0.1244], ["Si", 0.375, 0.875, 0.1244], ["Si", 0.625, 0.125, 0.1244], ["Si", 0.875, 0.375, 0.1244], ["Si", 0.625, 0.625, 0.1244], ["Si", 0.875, 0.875, 0.1244], ["Si", 0.9974, 0.0038, 0.0836], ["Si", 0.2523, 0.2454, 0.0824], ["Si", 0.9989, 0.5006, 0.081], ["Si", 0.2482, 0.7509, 0.0826], ["Si", 0.5006, 0.9983, 0.0819], ["Si", 0.7535, 0.2472, 0.0832], ["Si", 0.4972, 0.5032, 0.0841], ["Si", 0.7542, 0.7445, 0.0825], ["Si", 0.1193, 0.3645, 0.0417], ["Si", 0.3761, 0.1194, 0.0384], ["Si", 0.1195, 0.8767, 0.0431], ["Si", 0.3719, 0.626, 0.0407], ["Si", 0.6265, 0.3768, 0.0456], ["Si", 0.8745, 0.1245, 0.0397], ["Si", 0.6263, 0.8683, 0.0427], ["Si", 0.8814, 0.6298, 0.0365], ["Si", 0.0229, 0.222, 0.9962], ["Si", 0.2215, 0.0121, 0.9996], ["Si", 0.9811, 0.7927, 0.9951], ["Si", 0.2639, 0.4725, 0.0042], ["Si", 0.4861, 0.2781, 0.0037], ["Si", 0.7634, 0.9766, 0.0015], ["Si", 0.523, 0.727, 0.0], ["Si", 0.7273, 0.5131, 0.0021], ["O", 0.7731, 0.8688, 0.6195], ["O", 0.1228, 0.3925, 0.8368], ["O", 0.434, 0.6166, 0.615], ["La", 0.1654, 0.9036, 0.7438], ["O", 0.9785, 0.141, 0.653], ["La", 0.0669, 0.7028, 0.8382], ["O", 0.3771, 0.3787, 0.9906], ["O", 0.5568, 0.7354, 0.5292], ["O", 0.2084, 0.5176, 0.9607], ["O", 0.2552, 0.643, 0.8737], ["La", 0.173, 0.1715, 0.5017], ["N", 0.2859, 0.0212, 0.5352], ["N", 0.8648, 0.8842, 0.9768], ["O", 0.75, 0.6668, 0.807], ["O", 0.6472, 0.071, 0.66], ["La", 0.671, 0.6664, 0.6502], ["O", 0.6424, 0.4433, 0.6335], ["O", 0.0256, 0.5547, 0.4542], ["O", 0.2907, 0.2924, 0.4509], ["N", 0.4376, 0.0473, 0.8781], ["O", 0.9156, 0.7258, 0.5347], ["O", 0.0723, 0.6126, 0.7111], ["N", 0.1254, 0.1177, 0.9795], ["La", 0.7557, 0.2235, 0.934], ["O", 0.5399, 0.2576, 0.9573], ["O", 0.3083, 0.575, 0.7049], ["O", 0.7338, 0.2153, 0.4557], ["Si", 0.1978, 0.5753, 0.7403], ["La", 0.2407, 0.4891, 0.4685], ["La", 0.2858, 0.7416, 0.6425], ["La", 0.8516, 0.6692, 0.9247], ["La", 0.0293, 0.774, 0.4776], ["N", 0.5311, 0.9989, 0.4619], ["La", 0.4881, 0.7235, 0.7405], ["O", 0.1514, 0.1662, 0.8889], ["La", 0.5906, 0.1731, 0.8364], ["O", 0.3449, 0.3735, 0.8937], ["O", 0.5042, 0.2718, 0.6943], ["La", 0.4645, 0.5442, 0.545], ["Si", 0.8183, 0.2295, 0.7713], ["O", 0.9785, 0.9807, 0.4613], ["Si", 0.6205, 0.6793, 0.8346], ["O", 0.269, 0.2911, 0.6172], ["O", 0.5615, 0.553, 0.7045], ["Si", 0.0925, 0.0391, 0.6529], ["La", 0.8004, 0.9082, 0.8218], ["La", 0.8067, 0.9511, 0.6887], ["La", 0.5902, 0.9296, 0.9115], ["La", 0.1102, 0.3908, 0.9082], ["O", 0.1085, 0.6086, 0.6302], ["La", 0.3677, 0.84, 0.8372], ["N", 0.732, 0.2439, 0.5938], ["O", 0.3319, 0.9651, 0.7856], ["O", 0.6218, 0.6167, 0.9872], ["La", 0.3242, 0.4878, 0.8281], ["O", 0.8436, 0.1794, 0.7238], ["N", 0.6413, 0.6285, 0.4355], ["La", 0.2563, 0.7236, 0.9398], ["N", 0.1347, 0.1309, 0.4292], ["N", 0.6744, 0.4675, 0.5483], ["O", 0.6766, 0.0462, 0.9679], ["La", 0.8595, 0.6653, 0.7423], ["O", 0.9102, 0.8214, 0.8751], ["O", 0.368, 0.9613, 0.6142], ["La", 0.0682, 0.2372, 0.7207], ["N", 0.6876, 0.7938, 0.7121], ["O", 0.4103, 0.2792, 0.8054], ["N", 0.1709, 0.4266, 0.7578], ["La", 0.7938, 0.456, 0.835], ["La", 0.7431, 0.9982, 0.4622], ["La", 0.3364, 0.1612, 0.9259], ["O", 0.2691, 0.9459, 0.9569], ["O", 0.7361, 0.0593, 0.8826], ["La", 0.8013, 0.2701, 0.5227], ["O", 0.6648, 0.6084, 0.8783], ["Si", 0.3418, 0.312, 0.5744], ["O", 0.9567, 0.5367, 0.8851], ["O", 0.878, 0.381, 0.4294], ["N", 0.6629, 0.3314, 0.879], ["La", 0.0442, 0.9729, 0.9143], ["O", 0.1887, 0.8289, 0.5828], ["N", 0.2261, 0.6821, 0.7777], ["O", 0.9737, 0.5443, 0.7955], ["O", 0.8173, 0.7829, 0.4504], ["O", 0.4768, 0.7697, 0.9549], ["N", 0.1986, 0.0779, 0.6876], ["Si", 0.0526, 0.4145, 0.7926], ["O", 0.457, 0.5034, 0.4668], ["La", 0.6584, 0.03, 0.5887], ["N", 0.2696, 0.3775, 0.5361], ["La", 0.5173, 0.3919, 0.7555], ["O", 0.1669, 0.8903, 0.8649], ["La", 0.4111, 0.0573, 0.6786], ["O", 0.0355, 0.9016, 0.6618], ["N", 0.9503, 0.3015, 0.7854], ["La", 0.4054, 0.8678, 0.4981], ["Si", 0.2502, 0.9685, 0.5815], ["O", 0.9651, 0.2813, 0.9538], ["N", 0.2421, 0.7217, 0.4656], ["O", 0.953, 0.8288, 0.7712], ["O", 0.7556, 0.4563, 0.957], ["La", 0.0546, 0.291, 0.605], ["La", 0.9671, 0.7713, 0.6027], ["O", 0.3646, 0.853, 0.6985], ["La", 0.4212, 0.4376, 0.6569], ["N", 0.5974, 0.8315, 0.8438], ["La", 0.2379, 0.1445, 0.8217], ["N", 0.6994, 0.3304, 0.7775], ["O", 0.1385, 0.0534, 0.6041], ["Si", 0.0147, 0.5601, 0.6662], ["O", 0.1119, 0.0892, 0.7706], ["N", 0.0502, 0.752, 0.9505], ["O", 0.7533, 0.059, 0.5284], ["N", 0.4865, 0.3338, 0.5854], ["N", 0.8787, 0.6336, 0.6609], ["O", 0.3705, 0.8772, 0.4212], ["La", 0.7217, 0.2671, 0.6704], ["O", 0.7747, 0.1046, 0.7954], ["La", 0.7335, 0.644, 0.5065], ["La", 0.538, 0.457, 0.9162], ["Si", 0.641, 0.3714, 0.5886], ["O", 0.0029, 0.2545, 0.5393], ["O", 0.0101, 0.4091, 0.6664], ["N", 0.5053, 0.6034, 0.8097]]}, "definitions": "The barrier for holes is the channel's valence edge less the insulator's, and that for electrons is the insulator's conduction edge less the channel's. By our own rule, the glass's valence edge passes over one filled level for every 20 anions, which in oxides usually puts it 0.2 to 0.7 eV under the highest, and with nitrogen can put it further. Its conduction edge passes over up to as many empty levels that are spread over fewer than ten atoms.", "notes_on_the_results": {"why_null": "Most of this design's stacks have no gap, so charge can cross their interfaces and pin the line-up. The mean barriers are left null, as are those of each stack with no gap."}, "run_times": ["r²SCAN and HSE06 on the channel's crystal in our DFT code (8 atoms): 26 s on 16 vCPUs (Intel Xeon).", "melt, quench and vibrations of the glass with PET-MAD, 6 runs (98 atoms): 1,778 to 2,466 s each on 4 vCPUs (AMD EPYC).", "r²SCAN relaxation of the glass in our DFT code, 6 runs (98 atoms): 191 to 949 s each on 16 vCPUs (AMD EPYC, Intel Xeon).", "levels of the glass in our DFT code, once with HSE06 and twice with dielectric-dependent PBE0, 6 runs (98 atoms): 305 to 619 s each on 16 vCPUs (AMD EPYC, Intel Xeon).", "melt and quench of the insulator on the channel with PET-MAD, 10 runs (212 atoms): 501 to 1,401 s each on 16 vCPUs (AMD EPYC, Intel Xeon).", "r²SCAN relaxation of the stack in our DFT code, 10 runs (212 atoms): 204 to 372 s each on 16 vCPUs (AMD EPYC, Intel Xeon)."]}